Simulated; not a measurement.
{"formula": "CeZnPO", "space_group": "R-3m", "property": "relaxed structure and formation energy", "method": {"name": "r²SCAN", "program": "dft", "known_error": "On compounds other than oxides and halides in our tests, it missed measured formation enthalpies by 0.06 eV per atom and volumes by 1.6% on average."}, "notes": ["A learned potential took the relaxation's first steps, and DFT finished it. No distortion of lower symmetry was looked for, except any that an order of spins or orbitals brings, so the crystal may be unstable against one.", "The hull is built from a list of measured and predicted phases of these elements, in the same method. Most of those were relaxed by a learned potential and then loosely by DFT, which in a few left the potential's cell as it was.", "The formation energy is relative to fcc Ce, hcp Zn, black P (measured enthalpies usually start from red P or else from white P, which lies higher) and O₂ molecules.", "r²SCAN leaves the 4f electron of trivalent Ce at the Fermi level, which can make an insulator a metal. A partly filled 4f shell has several states in r²SCAN, and a calculation can end in one that is up to 0.1 eV per atom above the lowest.", "Its gap is called direct or indirect in the zone of the magnetic cell, which is twice as large as the crystal's primitive cell and folds its bands.", "Beside the open 4f shell of trivalent Ce, Eu or Yb, the gap in r²SCAN usually opens at the 4f levels, and was 4 to 8 times too narrow in our tests on five oxides.", "r²SCAN can choose the wrong magnetic order, or give one to a crystal that really has none.", "The moment on Ce is the spin alone, without the orbital moment, which opposes the spin and is usually larger."], "structure": {"cell": {"a": 3.99, "c": 31.245}, "sites": [["Ce", "6c", 0, 0, 0.1185], ["Zn", "6c", 0, 0, 0.304], ["P", "6c", 0, 0, 0.3849], ["O", "6c", 0, 0, 0.1949]], "relaxed_in": "r²SCAN", "before_relaxation": {"source": "a calculated one from the Materials Project", "space_group": "R-3m", "cell": {"a": 3.986, "c": 30.996}, "sites": [["Ce", "6c", 0, 0, 0.119], ["Zn", "6c", 0, 0, 0.3039], ["P", "6c", 0, 0, 0.3863], ["O", "6c", 0, 0, 0.195]]}}, "values": {"formation_energy_eV_per_atom": -2.047, "energy_above_hull_meV_per_atom": 0, "cohesive_energy_eV_per_atom": 4.96, "band_gap_eV": 0.54, "gap_is_direct": false, "least_direct_gap_eV": 0.55, "density_g_per_cm3": 5.84, "volume_Å3_per_atom": 17.95, "magnetic_order": "antiferromagnetic", "kind_of_order_is_decided_in_this_method": true, "net_moment_μB_per_formula_unit": 0.0, "dimensions_of_bonding": 3, "is_polar": false, "nearest_neighbours_Å": {"Ce–O": 2.39, "Zn–P": 2.41}, "neighbours": {"Ce": "4 O at 2.39 Å and 3 P at 3.11 Å", "Zn": "4 P (3 at 2.41 and 1 at 2.53 Å) and 3 Zn at 2.94 Å [ZnP₄ tetrahedron]", "P": "4 Zn (3 at 2.41 and 1 at 2.53 Å) and 3 Ce at 3.11 Å", "O": "4 Ce at 2.39 Å"}, "shortest_distances_of_other_pairs_Å": {"Ce–Zn": 3.61, "Ce–Ce": 3.79}, "lowest_mixture_of_other_formulas": [{"formula": "CeZn3P3", "space_group": "P6_3/mmc", "share_of_atoms": 0.518, "formation_energy_eV_per_atom": -0.742, "structure_is_from": "the Materials Project"}, {"formula": "Ce7O12", "space_group": "R-3", "share_of_atoms": 0.396, "formation_energy_eV_per_atom": -3.749, "structure_is_from": "the Materials Project"}, {"formula": "CeP", "space_group": "Fm-3m", "share_of_atoms": 0.056, "formation_energy_eV_per_atom": -1.767, "structure_is_from": "the Materials Project"}, {"formula": "CeZn13", "space_group": "Fm-3c", "share_of_atoms": 0.03, "formation_energy_eV_per_atom": -0.212, "structure_is_by_analogy": true}], "energy_above_that_mixture_meV_per_atom": -73}, "notes_on_the_results": {"notes": ["Through its 3 P and 4 O, Ce shares edges with 9 Ce and 3 Zn, and corners with 6 Zn. Through its 4 P, Zn shares edges with 3 Ce and 3 Zn, and corners with 6 Ce and 6 Zn (Zn–P–Zn 112°).", "Another structure of this formula, one built by analogy with a form of LaZnPO, in space group P4/nmm, lies 12 meV per atom above the crystal.", "The relaxed crystal is itself among the listed phases, one from the Materials Project, and the Materials Project or the COD lists a sample in its space group."]}, "run_times": {"relaxation_and_ground_state": ["r²SCAN single point, 10 runs: from 6 s (8 atoms, 169 k-points, light settings) to 67 s (16 atoms, 100 k-points, spin-polarised, light settings) on 4 vCPUs (AMD EPYC), summing to 7.0 min.", "r²SCAN single point, 5 runs (16 atoms, spin-polarised): from 41 s (100 k-points, light settings) to 99 s (98 k-points, light settings) on 16 vCPUs, summing to 5.0 min.", "r²SCAN relaxation (8 atoms, 338 k-points, spin-polarised, 6 steps): 56 s on 16 vCPUs (AMD EPYC).", "r²SCAN single point with band energies, 3 runs (16 atoms, 169 k-points, spin-polarised): from 26 s (bands at 15 k-points) to 71 s (bands at 22 k-points) on 16 vCPUs, summing to 2.1 min.", "Together these used 2.6 vCPU-hours."]}}